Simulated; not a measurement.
{"formula": "TiC", "space_group": "Fm-3m", "property": "the elastic constants, and the bulk, shear and Young's moduli", "method": {"name": "small strains, starting from the crystal as relaxed in RPBE", "program": "our DFT code", "run_in": "RPBE", "as_run": ["Our DFT code strained the relaxed crystal, in RPBE."], "in_general": "The cell is strained slightly along each independent direction, its atoms are relaxed, and the elastic constants are read from the stresses, in the ground state's own method and magnetic order. The moduli are Hill's means for a dense polycrystal at 0 K. They say how a perfect crystal gives at first, and nothing of when it yields or breaks. Our DFT code, VASP or ABINIT gives the forces and stresses, and our own scripts fit the constants to them. Outside our DFT code they also relax the atoms, and they correct VASP's stress for its cutoff."}, "notes": ["Our DFT code strained the relaxed crystal, in RPBE."], "values": {"bulk_modulus_in_GPa": 239, "shear_modulus_in_GPa": 172, "Young's_modulus_in_GPa": 417}, "structure": {"cell": {"a": 4.359}, "sites": [["Ti", "4a", 0, 0, 0], ["C", "4b", 0.5, 0.5, 0.5]], "relaxed_in": "RPBE", "starting_structure": "a measured one from the Crystallography Open Database"}, "notes_on_the_results": {"notes": ["Elastic constants in GPa (atoms relaxed under strains of about 2%): C₁₁ = 482, C₁₂ = 118, C₄₄ = 166.", "A polycrystal, by Hill's mean: bulk modulus 239 GPa, shear modulus 172 GPa, Young's modulus 417 GPa, Poisson's ratio 0.21."]}, "run_times": {"this_calculation": ["Our DFT code, RPBE relaxation in a fixed cell for the elastic constants, 2 runs (2 atoms, 26×26×26 k-mesh, 1 step): 2 s each on 16 vCPUs (AMD EPYC)."]}}